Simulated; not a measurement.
{"formula": "Cs2Li14Pb3O14", "space_group": "Immm", "property": "band gap under pressure", "method": {"name": "r²SCAN, from cells of slightly less and more volume with the shape and atoms relaxed, at 0 K", "program": "dft", "known_error": "In our tests of r²SCAN on nine mostly stiff crystals without moments, the gap's dE/d ln V was on average 1.0 eV from the measured one and its dE/dP 7 meV per GPa, though a soft crystal's error per GPa can be many times that."}, "notes": ["The slopes leave out spin–orbit coupling, which can change them.", "The remaining notes are on the crystal's structure and ground state.", "The gap in r²SCAN is typically 20 to 30% too narrow, by our tests."], "structure": {"cell": {"a": 7.323, "b": 7.994, "c": 12.95}, "sites": [["Cs", "4e", 0.2665, 0, 0], ["Li", "4g", 0, 0.3432, 0], ["Li", "8l", 0, 0.3543, 0.2683], ["Li", "16o", 0.2273, 0.3451, 0.1352], ["Pb", "2c", 0.5, 0.5, 0], ["Pb", "4i", 0, 0, 0.2298], ["O", "4f", 0.2056, 0.5, 0], ["O", "8l", 0, 0.1847, 0.3722], ["O", "8l", 0, 0.2208, 0.1318], ["O", "8m", 0.2908, 0, 0.2506]], "relaxed_in": "r²SCAN", "starting_structure": "a calculated one from the Materials Cloud three-dimensional crystals database, as copied in the data set Massive Atomic Diversity"}, "values": {"gap_slope_with_pressure_meV_per_GPa": 62.3, "gap_slope_with_log_volume_eV": -4.95, "least_direct_gap_slope_with_log_volume_eV": -4.8, "hydrostatic_bulk_modulus_GPa": 79.5}, "ground_state": {"method": "r²SCAN", "program": "dft", "energy_above_hull_meV_per_atom": 0, "band_gap_eV": 2.51, "band_gap_with_spin_orbit_eV": 2.53, "magnetic_order": "none"}, "notes_on_the_results": {"notes": ["With 2% less and more volume (steps of 0.02 in ln V), and the shape and atoms relaxed, the pressure changes by +1.66 and −1.52 GPa, which is a bulk modulus of 79.5 GPa. Each 1% of volume changes a by 0.20%, b by 0.43% and c by 0.36%.", "The r²SCAN gap changes by +100 meV when squeezed and by −98 meV when stretched, so dE/d ln V is −4.95 eV and dE/dP is 62.3 meV per GPa.", "The least direct gap changes by +95 meV when squeezed and by −97 meV when stretched, so its dE/d ln V is −4.80 eV and its dE/dP is 60.4 meV per GPa."]}, "run_times": {"this_property": ["r²SCAN relaxation in a fixed cell, 6 runs (33 atoms, 5×5×5 k-mesh): from 15 s (2 steps) to 26 s (4 steps) on 16 vCPUs (AMD EPYC), summing to 2.1 min.", "r²SCAN single point with band energies, 3 runs (33 atoms): from 10 s (32 k-points, bands at 25 k-points) to 11 s (3×3×3 k-mesh, bands at 25 k-points) on 16 vCPUs (AMD EPYC), summing to 32 s.", "Together these used 42 vCPU-minutes."]}}